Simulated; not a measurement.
{"formula": "C49H26", "space_group": "P1", "property": "effective masses", "method": {"name": "r²SCAN+rVV10 without spin–orbit coupling or phonons, as the bare bands' conductivity masses, averaged over each edge's carriers at 300 K", "program": "The DFT code and BoltzTraP2 26.3.1"}, "notes": ["A carrier's mass is the harmonic mean over directions.", "The distance to the next band is the least at one k-point, among the states within 0.1 eV of the edge.", "Values are capped at 50 mₑ. A heavier mass is only rough, and the interpolation's noise can make it far too light.", "Coordinates of k are in the reciprocal axes of the conventional cell."], "caution": "The crystal's structure or ground state is in some doubt; see the notes after the results.", "structure": {"cell": {"a": 7.303, "b": 10.319, "c": 11.533, "alpha": 116.36, "beta": 104.88, "gamma": 91.97}, "sites": [["C", "1a", 0, 0, 0], ["C", "1a", 0.0027, 0.0715, 0.1383], ["C", "1a", 0.0311, 0.0854, 0.9384], ["C", "1a", 0.0396, 0.2252, 0.2094], ["C", "1a", 0.0671, 0.2376, 0.0109], ["C", "1a", 0.0723, 0.3074, 0.1466], ["C", "1a", 0.2833, 0.2232, 0.7092], ["C", "1a", 0.2832, 0.1471, 0.5749], ["C", "1a", 0.3237, 0.2231, 0.5085], ["C", "1a", 0.3227, 0.3755, 0.7767], ["C", "1a", 0.3542, 0.7433, 0.2554], ["C", "1a", 0.3647, 0.4547, 0.712], ["C", "1a", 0.3673, 0.3766, 0.5751], ["C", "1a", 0.405, 0.6096, 0.7833], ["C", "1a", 0.4229, 0.4551, 0.5124], ["C", "1a", 0.4382, 0.7424, 0.8484], ["C", "1a", 0.4527, 0.6086, 0.2046], ["C", "1a", 0.4512, 0.9517, 0.0613], ["C", "1a", 0.4729, 0.8961, 0.9317], ["C", "1a", 0.4871, 0.5305, 0.4705], ["C", "1a", 0.4823, 0.1016, 0.1464], ["C", "1a", 0.5222, 0.8723, 0.3455], ["C", "1a", 0.5295, 0.9959, 0.8878], ["C", "1a", 0.5321, 0.1989, 0.102], ["C", "1a", 0.5603, 0.9382, 0.7595], ["C", "1a", 0.5568, 0.147, 0.9744], ["C", "1a", 0.5692, 0.6354, 0.4455], ["C", "1a", 0.5882, 0.8736, 0.6497], ["C", "1a", 0.6131, 0.7848, 0.5244], ["C", "1a", 0.6245, 0.6389, 0.3278], ["C", "1a", 0.6719, 0.8109, 0.4182], ["C", "1a", 0.8001, 0.3131, 0.7467], ["C", "1a", 0.811, 0.5831, 0.2968], ["C", "1a", 0.7986, 0.2547, 0.6124], ["C", "1a", 0.8505, 0.5269, 0.9689], ["C", "1a", 0.8564, 0.5905, 0.0877], ["C", "1a", 0.8501, 0.4646, 0.8327], ["C", "1a", 0.8616, 0.6644, 0.2232], ["C", "1a", 0.85, 0.3456, 0.562], ["C", "1a", 0.8871, 0.8655, 0.4441], ["C", "1a", 0.9015, 0.8137, 0.3007], ["C", "1a", 0.8983, 0.5583, 0.7804], ["C", "1a", 0.8993, 0.4961, 0.6457], ["C", "1a", 0.94, 0.9094, 0.2514], ["C", "1a", 0.9391, 0.7125, 0.8612], ["C", "1a", 0.9714, 0.6376, 0.4286], ["C", "1a", 0.9697, 0.9873, 0.2017], ["C", "1a", 0.9673, 0.8452, 0.926], ["C", "1a", 1.0099, 0.7827, 0.5051], ["H", "1a", 0.0502, 0.5623, 0.4548], ["H", "1a", 0.0438, 0.279, 0.3151], ["H", "1a", 0.0266, 0.0298, 0.8327], ["H", "1a", 0.1211, 0.8393, 0.6024], ["H", "1a", 0.0914, 0.3021, 0.9617], ["H", "1a", 0.102, 0.4261, 0.2038], ["H", "1a", 0.2529, 0.1639, 0.7615], ["H", "1a", 0.2534, 0.0282, 0.5221], ["H", "1a", 0.2682, 0.7336, 0.3169], ["H", "1a", 0.2565, 0.7558, 0.1732], ["H", "1a", 0.3238, 0.1638, 0.404], ["H", "1a", 0.3216, 0.436, 0.881], ["H", "1a", 0.3575, 0.5054, 0.1675], ["H", "1a", 0.4063, 0.8743, 0.0924], ["H", "1a", 0.4649, 0.1433, 0.2465], ["H", "1a", 0.4796, 0.9685, 0.4172], ["H", "1a", 0.5044, 0.6022, 0.1215], ["H", "1a", 0.5495, 0.3158, 0.1671], ["H", "1a", 0.5832, 0.9054, 0.2836], ["H", "1a", 0.5993, 0.2233, 0.9411], ["H", "1a", 0.7591, 0.2419, 0.7854], ["H", "1a", 0.7538, 0.1379, 0.5465], ["H", "1a", 0.7894, 0.4648, 0.2335], ["H", "1a", 0.8476, 0.2991, 0.4567], ["H", "1a", 0.9282, 0.984, 0.505], ["H", "1a", 0.9348, 0.5692, 0.6076]], "relaxed_in": "r²SCAN+rVV10", "starting_structure": "a measured one from the Crystallography Open Database"}, "values": {"electron_mass_mₑ": 3.9, "electron_masses_by_direction_mₑ": {"at 3° from [10−1]": 1.4, "at 19° from [1−10]": 20, "at 28° from [111]": "over 50"}, "electron_density_of_states_mass_mₑ": 6.3, "effective_density_of_conduction_states_at_300_K_per_cm3": 3.9e+20, "conduction_bottom_at": "Γ", "distance_to_the_next_conduction_band_eV": 0.09, "hole_mass_mₑ": 7.3, "hole_masses_by_direction_mₑ": {"at 5° from c": 3.1, "at 13° from the normal to the ac plane": 14, "at 3° from the normal to the bc plane": "over 50"}, "hole_density_of_states_mass_mₑ": 8.1, "effective_density_of_valence_states_at_300_K_per_cm3": 5.8e+20, "valence_top_at": "near k = (0.16, 0.15, −0.45)", "distance_to_the_next_valence_band_eV": 0.1}, "ground_state": {"method": "r²SCAN+rVV10", "program": "dft", "energy_above_hull_meV_per_atom": 345, "magnetic_order": "none"}, "notes_on_the_results": {"notes": ["Electrons, whose edge lies at Γ: 1.43 mₑ at 3° from [10−1], 20.4 at 19° from [1−10] and 52 at 28° from [111], with a harmonic mean of 3.92. Their density-of-states mass, with all bands and valleys, is 6.27 mₑ. At the edge's own wavevector, the next band lies 0.29 eV higher. Among the states within 0.1 eV of the edge, that vertical distance falls to about 0.09 eV.", "Holes, whose edge lies at a point near k = (0.16, 0.15, −0.45): 3.14 mₑ at 5° from c, 14.0 at 13° from the normal to the ac plane and 54 at 3° from the normal to the bc plane, with a harmonic mean of 7.35. Their density-of-states mass, with all bands and valleys, is 8.14 mₑ. At the edge's own wavevector, the next band lies 0.30 eV lower. Among the states within 0.1 eV of the edge, that vertical distance falls to about 0.10 eV.", "The remaining notes are on the crystal's structure and ground state.", "Its volume ends 5% smaller than in the measured structure from which it began. The calculation leaves out thermal and zero-point expansion.", "In our tests on crystals of molecules, so narrow a gap in r²SCAN+rVV10 was typically 25 to 40% narrower than HSE06's, which may itself be too narrow."], "on_the_method": {"known_error": "We have no test on crystals of molecules or on bands as narrow as its electrons' and holes', whose masses depend strongly on the functional, and whose real carriers often hop as small polarons."}}, "run_times": {"this_property": ["r²SCAN+rVV10 single point with band energies, 6 runs (75 atoms, 16 k-points): from 23 s (bands at 1 k-point) to 5.4 min (bands at 320 k-points) on 16 vCPUs (Intel Xeon), summing to 20 min.", "BoltzTraP2, band interpolation and Boltzmann transport (75 atoms, 4 bands, 568 irreducible k-points): 6 s on 4 vCPUs (AMD EPYC).", "Together these used 5.3 vCPU-hours."]}}